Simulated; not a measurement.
{"material": "amorphous Sn₄₀In₃₆Si₂₄ oxide", "family": "amorphous oxide semiconductors", "design": {"base": "Sn", "second": "In", "second_percent": 36, "third": "Si", "third_percent": 24, "fourth": null, "fourth_percent": 0}, "nominal_atomic_percent": {"In": 12.77, "O": 64.54, "Si": 8.51, "Sn": 14.18}, "method": "One cell of this glass, which learned potentials quenched from the melt and DFT then relaxed. One cell's values scatter about the glass's. Springs kept the hot anions from pairing. So fast a quench leaves more disorder than a real glass has, and the composition may really crystallise or unmix. VASP then calculated the cells in r²SCAN+rVV10 at one k-point, without spin. A cell counts as relaxed if no force is over 0.15 eV/Å. A learned potential proposes how the ions follow a strain or a field, and directions in which it slides are pinned. That can leave one cell's modulus a fifth too high. The moduli are Voigt's averages, an upper bound. Neighbours are counted within 1.32 times the cation's usual distance to its three nearest anions, and their means are over the cations. The mean bond length averages each kind of bond's median. The formation energy is from the elements' crystals and molecules, whose runs had their own cutoff and k-meshes, with no correction. The electrons' responses are plain r²SCAN's. ε∞ is from our DFT code, by perturbation theory on a 3×3×3 mesh, with the cells as VASP had relaxed them. The ions' part of κ is VASP's, with Born charges from a finite field at one k-point. The spectrum is VASP's, of independent electrons on a 3×3×3 mesh, with the empty bands raised by HSE06's shift. Tauc's line is fitted where α is 30,000 to 200,000 per cm, and no gap is given where it ends well below the cells' lowest transitions. The index is at 633 nm, from our DFT code's ε∞, with that spectrum's dispersion.", "check_against_measurements": {"summary": "Against measurements on dense films and bulk glasses of oxides and oxynitrides, this method's mean error, and its root-mean-square error in a change, were: density 1% low and 5% (45 cases); Young's modulus 18% low and 21% (29 cases); index 1% high and 3% (34 cases); dielectric constant κ 3% low and 37% (76 cases); Tauc gap 13% low and 23% (31 cases, and 1 with no value). Over amorphous materials of all sorts, they were 1% high and 2% for 50 bond lengths, and 1% high and 13% for 53 coordination numbers. No formation energy or thermal conductivity was compared. Those cases had ε∞ from VASP's finite field at one k-point, so the index and κ with our DFT code's ε∞ haven't been compared with measurements.", "properties": {"density": {"bar": "met", "least_change_taken_as_resolved": "12%"}, "Young's modulus": {"bar": "missed, with an error in a change of 21% (23% among films), against a bar of 11% and 64% for predicting no change", "least_change_taken_as_resolved": "26%"}, "refractive index": {"bar": "missed, with an error in a change of 4.1% among films, against a bar of 3.5% and 19% for predicting no change", "least_change_taken_as_resolved": "7%"}, "dielectric constant κ": {"bar": "missed, with an error in a change of 37% (45% among films), against a bar of 15% and 90% for predicting no change", "least_change_taken_as_resolved": "57%"}, "mean bond length": {"bar": "missed, with an error in a change of 2.7% among films, against a bar of 2% and 22% for predicting no change", "least_change_taken_as_resolved": "4%"}, "mean coordination number": {"bar": "missed, with an error in a change of 13% (15% among films), against a bar of 10% and 69% for predicting no change", "least_change_taken_as_resolved": "17%"}}}, "atoms_in_the_cell": {"In": 12, "O": 64, "Si": 9, "Sn": 14}, "density_g_per_cm3": 5.539, "youngs_modulus_gpa": 88.45, "mean_coordination": 5.314, "mean_bond_length_angstrom": 2.007, "formation_energy_ev_per_atom": -2.047, "static_dielectric_constant": 12.972, "refractive_index": 1.949, "bulk_modulus_gpa": 77.982, "shear_modulus_gpa": 33.735, "electronic_dielectric_constant": 3.662, "hse06_gap_between_levels_at_gamma_ev": 2.936, "failures": [], "structure_from_the_learned_potential": {"cubic_cell_side_angstrom": 10.929, "positions_angstrom": {"In": [[5.414, 2.67, 2.479], [0.306, 5.368, 8.279], [2.022, 9.577, 5.998], [6.912, 0.019, 8.511], [10.723, 6.946, 5.692], [5.112, 6.46, 10.828], [3.328, 4.721, 7.331], [7.944, 8.989, 4.248], [0.933, 0.259, 8.574], [2.914, 7.804, 8.228], [10.453, 10.78, 3.513], [7.5, 8.77, 0.689]], "O": [[3.696, 0.098, 5.537], [2.69, 10.056, 8.0], [1.496, 8.925, 1.399], [5.518, 9.956, 7.271], [8.56, 0.271, 4.369], [3.669, 7.431, 1.982], [1.049, 8.257, 4.732], [10.595, 1.274, 9.945], [9.786, 8.724, 3.195], [2.035, 1.65, 7.305], [8.512, 10.483, 7.433], [5.897, 8.938, 4.742], [6.311, 7.407, 6.793], [0.107, 9.857, 7.189], [7.504, 4.883, 5.028], [4.926, 0.758, 9.316], [8.197, 2.537, 6.031], [6.784, 4.576, 2.532], [10.286, 3.848, 9.196], [6.555, 6.959, 9.405], [10.288, 5.647, 4.084], [1.218, 7.048, 7.299], [5.668, 2.023, 7.305], [4.069, 4.06, 3.027], [10.833, 2.507, 5.669], [6.145, 7.427, 1.365], [7.74, 10.33, 10.345], [6.478, 4.72, 7.743], [7.531, 1.876, 9.466], [0.984, 6.547, 2.112], [0.488, 7.005, 10.06], [9.84, 5.342, 6.707], [7.939, 6.912, 3.383], [2.155, 5.106, 9.105], [6.945, 9.689, 2.5], [9.287, 5.475, 1.128], [3.464, 7.86, 10.167], [3.998, 3.365, 8.818], [7.134, 2.165, 1.318], [1.187, 3.118, 0.192], [3.336, 9.476, 3.516], [2.467, 2.446, 4.738], [9.476, 8.195, 8.609], [5.426, 6.179, 4.016], [4.434, 6.239, 8.147], [4.135, 0.975, 2.38], [2.852, 6.047, 4.456], [8.986, 2.824, 3.627], [9.185, 8.401, 5.971], [1.569, 4.162, 6.562], [0.172, 9.638, 9.988], [9.425, 8.05, 0.447], [9.478, 2.827, 0.544], [2.225, 0.481, 10.495], [4.985, 9.822, 0.669], [4.42, 2.579, 0.293], [1.067, 0.065, 4.85], [1.194, 0.706, 2.386], [4.564, 4.35, 5.632], [9.753, 0.029, 1.408], [6.428, 2.133, 4.334], [6.415, 4.423, 10.629], [3.374, 5.447, 0.518], [3.781, 8.23, 6.301]], "Si": [[8.057, 1.811, 4.504], [10.711, 2.884, 10.36], [10.308, 8.207, 10.012], [9.516, 9.266, 7.323], [6.076, 6.331, 8.003], [4.142, 5.14, 4.183], [1.477, 2.627, 5.999], [6.936, 5.697, 3.708], [5.356, 8.647, 6.242]], "Sn": [[5.048, 8.92, 2.496], [2.27, 7.65, 3.358], [7.945, 4.098, 1.005], [5.837, 2.913, 9.391], [2.879, 3.823, 10.469], [0.751, 10.641, 0.723], [9.883, 6.829, 2.412], [9.601, 4.032, 5.19], [4.062, 0.545, 0.301], [8.477, 1.056, 0.242], [6.375, 3.491, 6.066], [2.715, 0.678, 3.797], [2.075, 7.168, 0.472], [4.04, 0.635, 7.398]]}}, "structure_relaxed_by_dft": {"cubic_cell_side_angstrom": 10.897, "positions_angstrom": {"In": [[5.38, 2.676, 2.479], [0.259, 5.39, 8.291], [2.026, 9.536, 5.98], [6.913, 0.075, 8.445], [10.696, 6.918, 5.673], [5.091, 6.381, 10.812], [3.284, 4.755, 7.307], [7.932, 8.985, 4.201], [0.923, 0.257, 8.546], [2.924, 7.81, 8.222], [10.438, 10.768, 3.515], [7.394, 8.692, 0.575]], "O": [[3.721, 0.086, 5.527], [2.692, 10.033, 7.994], [1.502, 8.888, 1.382], [5.516, 9.925, 7.258], [8.527, 0.271, 4.35], [3.659, 7.372, 1.993], [1.032, 8.241, 4.717], [10.531, 1.276, 9.883], [9.789, 8.717, 3.179], [2.028, 1.651, 7.283], [8.513, 10.476, 7.389], [5.891, 8.913, 4.721], [6.306, 7.381, 6.787], [0.123, 9.806, 7.162], [7.486, 4.89, 5.031], [4.919, 0.755, 9.292], [8.186, 2.54, 6.012], [6.764, 4.563, 2.546], [10.194, 3.875, 9.202], [6.562, 6.975, 9.415], [10.258, 5.627, 4.051], [1.25, 7.009, 7.276], [5.68, 2.011, 7.281], [4.048, 4.078, 3.015], [10.814, 2.485, 5.593], [6.12, 7.345, 1.38], [7.711, 10.301, 10.28], [6.482, 4.703, 7.759], [7.519, 1.896, 9.447], [0.968, 6.515, 2.103], [0.474, 6.976, 10.032], [9.8, 5.321, 6.691], [7.924, 6.909, 3.375], [2.113, 5.065, 9.087], [6.939, 9.638, 2.435], [9.234, 5.475, 1.104], [3.461, 7.818, 10.158], [3.984, 3.357, 8.763], [7.087, 2.139, 1.317], [1.159, 3.093, 0.192], [3.328, 9.444, 3.509], [2.511, 2.429, 4.727], [9.447, 8.161, 8.567], [5.405, 6.185, 4.023], [4.44, 6.22, 8.176], [4.146, 0.958, 2.368], [2.825, 6.045, 4.473], [8.943, 2.823, 3.591], [9.148, 8.369, 5.936], [1.548, 4.152, 6.521], [0.168, 9.612, 9.958], [9.372, 8.039, 0.441], [9.442, 2.803, 0.569], [2.221, 0.489, 10.464], [4.957, 9.751, 0.658], [4.407, 2.573, 0.287], [1.08, 0.074, 4.851], [1.227, 0.706, 2.378], [4.556, 4.353, 5.633], [9.742, 0.047, 1.416], [6.39, 2.136, 4.335], [6.393, 4.431, 10.619], [3.341, 5.391, 0.518], [3.781, 8.198, 6.291]], "Si": [[8.021, 1.811, 4.486], [10.646, 2.875, 10.328], [10.264, 8.185, 9.982], [9.492, 9.236, 7.281], [6.086, 6.324, 8.013], [4.119, 5.144, 4.187], [1.485, 2.615, 5.962], [6.915, 5.7, 3.71], [5.357, 8.623, 6.226]], "Sn": [[5.046, 8.861, 2.499], [2.246, 7.629, 3.344], [7.92, 4.072, 1.025], [5.83, 2.941, 9.356], [2.853, 3.774, 10.426], [0.756, 10.606, 0.727], [9.839, 6.832, 2.384], [9.591, 4.022, 5.157], [4.065, 0.529, 0.298], [8.439, 1.035, 0.258], [6.366, 3.497, 6.06], [2.736, 0.66, 3.792], [2.068, 7.112, 0.474], [4.029, 0.643, 7.385]]}}, "run_times": ["r²SCAN response to a field in our DFT code, 4 runs (96 to 101 atoms): 23 to 33 s each on one H100."]}